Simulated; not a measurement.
{"film": "CuAl2", "face": "θ-CuAl₂(101)", "precursor": "[Cu(iPr-amd)]2", "co_reactants": ["AlH3(N(CH3)3)"], "abbreviations": {"HiPr-amd": "N,N'-diisopropylacetamidine, C8H18N2", "iPr-amd": "N,N'-diisopropylacetamidinate, C8H17N2"}, "about": "A calculated cycle of thermal atomic layer deposition (ALD), in growth on one face of the film itself, so it says nothing of nucleation on another material. Its values are calculated, and use a measurement only where they say so. The precursor and the process may never have been tried, and volatility wasn't calculated. * marks an adsorbed species, (g) a gas and (s) a solid. Formulas show which atoms are joined, and no multiple bonds.", "caveat": "In rev-vdW-DF2's tests of this slab with Cl, CO and an adatom, a finer k-mesh than the energies' moved an energy of adsorption by up to 0.03 eV (2.5%), a wider cell (where the site was the same) by 0.01 eV (1.1%), and more held layers by 0.11 eV (10.4%), where the percentages are of those energies' mean size. By rev-vdW-DF2's static energies this ending would take up more Al even at the film's Al-poor limit, so a lone fragment here binds to a face that would probably be partly covered. The film is taken to be this form of the crystal, though it may grow in another, or be amorphous.", "series": ["Thermal ALD on θ-CuAl₂(101) with AlH3(N(CH3)3), in which the metal's precursor changes", "Thermal ALD on θ-CuAl₂(101) from [Cu(iPr-amd)]2, in which the co-reactant changes", "Thermal ALD from [Cu(iPr-amd)]2 and AlH3(N(CH3)3), in which the film or its face changes"], "conditions": "[Cu(iPr-amd)]2 at 10 Pa for 2 s, then AlH3(N(CH3)3) at 100 Pa for 10 s, each followed by 5 s in vacuum. Single Cu(iPr-amd) units are in equilibrium with larger molecules, which are taken to land as such units with no barrier.", "method": {"slab": "The slab was cut from the crystal at rev-vdW-DF2's lattice (a = 6.044, c = 4.870 Å), and is 6.3 Å thick, with its lowest 42% of atoms held and Al and Cu outermost. In rev-vdW-DF2 its surface energy is 20% above that of the lowest face that was tried, (001), at chemical potentials midway between those of the film's equilibria with its two neighbouring solids.", "dft": "Plane-wave PAW DFT in our DFT code. Each adsorbed fragment and each step was calculated alone on a slab about 11 to 14 Å wide. Learned potentials proposed poses and paths, and rev-vdW-DF2 gave the structures and the adsorbates' harmonic vibrations. r²SCAN+rVV10, optB88-vdW and RPBE are single points on those. optB88-vdW is close kin to rev-vdW-DF2, so their agreement shows little. RPBE has no dispersion, and can leave a molecule unbound on those structures, which acts as a false barrier to its landing, so its kinetics means little for bulky precursors.", "network": "The steps were listed by rule: the loss of each ligand, the scissions of small fragments, chosen transfers of H and of ligands, and the ways to volatile products. A step outside that list may be faster. A metal complex or silane that any of our cycles doses is taken only in the pose in which it lands, even where a step makes it on the face. Some have a form that is lower by 0.2 to about 2 eV, so such a step can be far too slow. A larger ligand breaks down only by the one or two routes that a rough search with the learned potential PET-MAD found easiest, and takes H in one order. That choice matters: for one Ru precursor, adding other cycles' carbon fragments cut the growth 7 to 600 times, and the precursor's own deposition thousands of times. The co-reactant by itself runs on all this cycle's steps, which depend on the precursor's ligands, so its own deposit, and whether growth counts as self-limited, can differ greatly between cycles on one face.", "rates": "Harmonic transition-state theory, on the adsorbates' own modes less a saddle's lowest, with those under 50 cm⁻¹ raised to that, and ideal gases with their full entropy. There's no tunnelling, and equivalent paths count once. Diffusion and a molecule's landing in its adsorbed state are assumed to have no barrier. An atom joins or leaves a solid, with no barrier, as a bare adatom. On a flat face a lone one usually lies well above the solid, so the last ligand may leave more easily at a real step or island. A metal atom can also do so with one of the face's O, as at a kink, and in a further run with one halogen. Either can give etching, which may or may not be real. Where DFT's layers of a compound film's own elements, or of Al or Zn, gather into islands, atoms also pass straight between those and the solids, which can speed etching as well as growth, though a step's values are a lone adatom's. Other atoms first have to leave theirs.", "simulation": "Our own mean-field rate equations, with 15 sites a nm² and nothing fitted to measurements, ran from the clean face for up to 100 cycles. Residues can go on building up for thousands, so even a growth that isn't marked as still changing may later fall, or stop. By-products never return, one with a metal, Si or B but no C or H leaves no faster than its vapour pressure in that functional allows (where it isn't also a reactant, and the calculated solids and 100 Pa of O2 can make it up; RPBE's is often many powers of ten above the others', and can give false etching), and the face keeps its structure. In a cycle, residues stay on top and block the face, and a solid that their chemical potentials favour is only noted. The precursor was also run by itself, on the steps that all its cycles on this face share, and once more with its metal's carbides, nitrides, oxides and phosphides free to grow and one atomic layer of the film within reach. Any carbon of its own can also become graphite, with no barrier, in a third such run, and in no other. In those three its own O, and its N except on a nitride, are crowded as its other fragments are. No other solid has a surface of its own, so the model can miss the growth of an oxide that ends a real window. The cycles ended sooner only where they repeated exactly, or were very slow to integrate. Any others are marked as still changing if their deposit varied by over 5% plus 0.005 atoms a nm² in the last 30, unless they swing. A swing's mean can depend on the time steps. The metal and each calculated compound of the film's two elements can grow, with no barrier to nucleation or to mixing, though a bare metal atom reaches a compound only through its pure solid, and one atomic layer of the earlier film can react in each cycle, or in the whole of a reactant's run by itself. Many windows rest on that depth. Bare foreign adatoms that are under 1e-20 a site name no solid, unless the face also holds islands of them, or bare carbon chains.", "crowding": "A fragment's binding weakens as in DFT's layers of it, or of one with the same two or more atoms other than H, and steeply beyond the densest, which a small cell can make too sharp for a large ligand. Any other, and NH3, is raised by the layer's spreading pressure times its van der Waals footprint, and if it's volatile by at most its binding. Any attraction in DFT's layers is left out, unless single atoms gather into islands. A gas with a calculated vapour pressure counts as volatile above 1e-4 Pa, a sharp switch that can itself start or stop the growth. Only this cycle's own layers lend their curves, so another cycle on this face may crowd the same fragment differently. A molecule that may lie on top of the layer takes almost no room, so one that evaporates slowly can pile up past a layer. A metal complex's saddle is raised as its reactants are, and any other by the mean of its two sides. There are no hydrogen bonds between unlike species, so NH3 and H2O are hindered too much. In 5678 of our rev-vdW-DF2 calculations of a fragment or a saddle in a layer of another, made after this rule was chosen, the mean rise was 0.52 eV, and 0.80 eV by this rule, whose mean error was 0.50 eV (77% of the rises' mean size). 40% of those layers were of O, CO, Cl or F, and 75% on pure metals. A full layer can jam, since a step's products need their whole size in it, which can give a false lack of growth. Growth can be very sensitive to those sizes: making one residue 7% smaller cut one cycle's a hundredfold, and giving fragments that differ only in H their own sizes, in place of one, moved some onsets by over 200 K, in several functionals alike. The model also assumes that H crowds only H, that bare metal atoms crowd only each other, that a co-reactant's own O, N, halogen, Si, B, Al or Zn species crowd only each other (but for O beside a halide or oxide precursor), and that all the rest crowd each other. In DFT's layers those groups do crowd each other. The assumption stands in for a real layer's defects and for reactions on top of it, so the groups' amounts can add up to more than a real face holds. One further run has a single group. Where a layer was calculated in two cells, and its lone fragment binds more strongly in the wider one than in the narrower, that gain is left out, as is any smaller repulsion. Once off its Al, the alane's amine is crowded with the precursor's residues, on its own layer's curve, but is raised by at most its binding."}, "checks_against_measurements": ["This model missed our pass mark against published processes (70% of each outcome right, and temperatures within 50 K, better than guessing their median and 75% in order). So did an earlier version, whose cases guided its changes. It ran at its own doses, on flat faces, and is fitted to no case, but wasn't built blind to any. Growth counted, self-limited or not, at any temperature that the paper tried, unless one foreign solid stayed favoured. The figures are rev-vdW-DF2's. Its new cases are too few for a pass. Of 6 processes that grew the metal, it grew it in 3, but all of those are just old cases with one more dose. In 6 that grew an oxide or a nitride, it grew no metal, but nothing else either. For 7 precursors, its temperatures of decomposition were a mean 219 K from the published ones (42% of the absolute temperature; +162 K with its sign), or 120 K (23%; +40 K) if their carbon can become graphite, against 85 K for guessing their median. Many of the published ones are only upper bounds, and one is disputed. On the old cases, which are no test of the changes, it grew the metal in 19 of the 24 that did (RPBE in 4, and rev-vdW-DF2 in 2 if every adsorbate crowds every other), and wrongly in 3 of the 11 that didn't. It was off by 78 K (16%; +58 K) in 18 lowest reported temperatures of growth, against 47 K for guessing, and by 267 K (50%; +255 K) in 8 of decomposition, or 126 K (24%; +37 K) with graphite, against 86 K. Temperatures outside 50 to 650 °C count as those ends, and without graphite 9 of the 15 precursors didn't decompose below 650 °C. Most of the processes that grew the metal burn the ligands of Ru, Rh or Ir, and none confirms the model's growth from a chloride, or of a silicide or an aluminide.", "The model also missed our pass mark on published processes for Co, Cu, Ni, Pt, W and four nitrides, with no silicide or aluminide among them. They were listed beforehand, but the model was then changed after runs on closely related cycles, and a few weren't calculated. In rev-vdW-DF2 it grew the metal in 13 of 15 that did (7 if every adsorbate crowds every other, and 4 in RPBE), though two of those were only a Cu precursor's own decomposition. The count stayed at 13 until more of nitrogen's steps were added, which made it 14, but that came after these results had been seen, so the gain is no test. It grew the metal in just 2 of 12 more that had been set aside as poorer tests. It grew a conducting nitride in 2 of 10 that did, and only from 450 °C. Of 28 that gave an oxide, another nitride or nothing, it wrongly grew the conductor in 11 (4 with that crowding), and nothing in 14. With O₂ or O₃ as the only co-reactant, all 12 processes of Co, Cu, Ni and W really gave oxides, but it gave the metal in 7. It was off by a mean 122 K (23% of the absolute temperature; +89 K with its sign) in 11 lowest reported temperatures of growth, most of all on the nitrides, against 79 K for guessing their median. In 11 temperatures of decomposition, many only bounds and none on Cu or Ni, it was off by 264 K (51%; +264 K), or 135 K (26%; +84 K) with graphite, against 66 K. Those figures count as 650 °C the 2 that didn't grow below that, and the 7 that didn't decompose (1 with graphite).", "Against the tabulated enthalpies of 26 whole reactions of 12 precursors (halides, carbonyls and RuO₄), for each molecule of precursor, the mean absolute error was 1.57 eV (47% of the mean size) in rev-vdW-DF2, 1.59 (47%) in r²SCAN+rVV10, 1.94 (57%) in optB88-vdW and 1.76 (52%) in RPBE. Every one was too far uphill in every method, so the methods' spread doesn't show this error. VASP repeated three of them in all but RPBE, and was a further 0.05 to 0.36 eV uphill (2% to 13% of the error). In rev-vdW-DF2, 93 differences between them of over 0.3 eV (5.1 on average) were 15% off, and 95% had the right sign. So rev-vdW-DF2 missed our pass mark (0.5 eV and 15%). For 3 that burn two precursors' ligands, the mean absolute error was 5.53 eV (8.9% of the mean size) in rev-vdW-DF2, 4.46 (7.1%) in r²SCAN+rVV10, 5.67 (9.1%) in optB88-vdW and 4.88 (7.8%) in RPBE. So rev-vdW-DF2 missed our pass mark (the same).", "Against 15 barriers of small molecules on Ru, Rh, Ir and NiAl, derived from measurements (three are those of functionals that match molecular beams, one of them RPBE), the mean absolute error was 0.41 eV (46% of the mean size) in rev-vdW-DF2, 0.50 (55%) in r²SCAN+rVV10, 0.35 (39%) in optB88-vdW and 0.16 (18%) in RPBE. On average rev-vdW-DF2 put the 7 from the gas 0.56 eV (77%) too low, the 5 splittings on the surface 0.29 eV (31%) too low and the 3 recombinations 0.28 eV (22%) too high. In rev-vdW-DF2, 29 differences between them of over 0.2 eV (0.87 on average) were 58% off, and 86% had the right sign. So rev-vdW-DF2 missed our pass mark (0.2 eV and 25%, with differences under 50% off and 85% right in sign). RPBE met it. Trends between faces are barely tested. No measured case had a halogen, a precursor or a large ligand, or was on Mo or a silicide.", "Against 9 binding energies of H, O and small molecules on Ru, Rh and Ir, derived from measurements, the mean absolute error was 0.33 eV (29% of the mean size) in rev-vdW-DF2, 0.49 (43%) in r²SCAN+rVV10, 0.33 (29%) in optB88-vdW and 0.29 (25%) in RPBE. In rev-vdW-DF2, all of them were too strong. RPBE's error is mostly that of NH₃ and two alkanes, which it binds too weakly or not at all. In rev-vdW-DF2, 7 differences between them of over 0.2 eV (0.61 on average) were 25% off, and 100% had the right sign. So rev-vdW-DF2 missed our pass mark (0.2 eV and 25%, with differences under 50% off and 85% right in sign). Trends between faces are barely tested. No measured case had a halogen, a precursor or a large ligand, or was on Mo or a compound."], "this_network": {"fragments": 92, "steps": {"with a saddle": 129}, "layers": 15}, "how_steps_are_given": "Each functional's list is the reaction energy and the barrier (electronic, in eV), and log10 of the rate constant per second at 200, 300 and 400 °C. All are for the bare face, and count from reactants that lie apart, so crowding changes them. A rate is the constant times each reactant's coverage, and a landing's is for one site at its dose's pressure. The bonds and the prefactor are rev-vdW-DF2's, and the prefactor goes with the electronic barrier at 300 °C. The lists of fastest steps rank only scissions, chosen transfers and desorption, and not additions or most other reverse steps, which may be faster.", "cycle": {"simulation": "rev-vdW-DF2's at 50 °C", "outcome": "the cycles deposit an excess of the co-reactant's metal, off the film's composition, with solid AlN favoured; a dose converts or removes nearly all of the main solid within reach, so the amounts may depend on that assumed depth; the co-reactant by itself, from the clean face, goes on depositing its own metal", "its last cycle's balance for each Cu atom, to two figures, without traces but with side reactions, which an endless supply of gas can make huge": "0.5 [Cu(iPr-amd)]2(g) + 28 AlH3(N(CH3)3)(g) → 0.99 CuAl2(s) + 24 Al(s) + AlH2(iPr-amd)(g) + 0.071 AlH3(g) + 28 N(CH3)3(g) + 40 H2(g)", "route": "One closed route along that cycle's net flows, for one unit of CuAl2. Others run beside it, so its net reaction needn't be the balance.", "net": {"reaction": "1/2 [Cu(iPr-amd)]2(g) + 3 AlH3(N(CH3)3)(g) → CuAl2(s) + AlH2(iPr-amd)(g) + 3 N(CH3)3(g) + 7/2 H2(g)", "electronic energy, and free energy at 200, 300 and 400 °C with each gas at 1 bar, in eV": {"rev-vdW-DF2": [-1.6, -4.23, -4.74, -5.25], "r²SCAN+rVV10": [-1.63, -4.26, -4.76, -5.27], "optB88-vdW": [-1.12, -3.75, -4.25, -4.77], "RPBE": [-2.24, -4.88, -5.38, -5.89]}, "agreement": "The functionals agree on the sign at 300 °C, where they differ by up to 1.13 eV, or 24% of its mean size.", "by_other_methods": {"about": "Enthalpy at 298 K, partly from measurement. The gases and the solid's free atoms are in each method, in Gaussians, with rev-vdW-DF2's vibrations. The atoms condense by their elements' measured enthalpies of sublimation (CRC Handbook, 2000), and a compound forms from its elements in rev-vdW-DF2. It has no spin–orbit coupling, whose lowering of a heavy atom would put deposition further downhill. No rate or simulation uses it. Against the tabulated enthalpies of 12 reductions of gaseous halides and oxides by H₂, the mean absolute error was 0.46 eV (20% of the mean size) in ωB97M-V, 0.55 (23%) in ωB97M(2) and 0.35 (15%) in CCSD(T). So ωB97M-V missed our pass mark (0.5 eV and 15%). On the 26 reactions by which the slabs' methods were checked, the mean absolute error was 0.72 eV (21% of the mean size) in ωB97M-V, 0.85 (25%) in ωB97M(2) and 0.32 (9.4%) in CCSD(T). On the 3 that burn ligands, the mean absolute error was 1.68 eV (2.7% of the mean size) in ωB97M-V, 1.68 (2.7%) in ωB97M(2) and 0.32 (2.1%) in CCSD(T) (on the 1 that gave a value). No scored case had Rh or Ir.", "enthalpy_at_25_°C_eV": {"ωB97M-V": -1.24, "ωB97M(2)": -0.86}}}, "doses": [{"dose": "[Cu(iPr-amd)]2", "sum": "1/2 [Cu(iPr-amd)]2(g) + 2/3 AlH3* + 4/3 Al* → CuAl(s) + AlH2(iPr-amd)(g)", "steps": [{"step": "[Cu(iPr-amd)]2(g) → 2 Cu(iPr-amd)*", "times": "1/2", "rev-vdW-DF2": [-4.53, 0.0, 3.6, 3.6, 3.5], "r²SCAN+rVV10": [-5.35, 0.0, 3.6, 3.6, 3.5], "optB88-vdW": [-4.58, 0.0, 3.6, 3.6, 3.5], "RPBE": [-1.78, 0.0, 3.6, 3.6, 3.5]}, {"step": "Cu(iPr-amd)* → Cu* + iPr-amd*", "rev-vdW-DF2": [0.0, 0.48, 7.9, 8.7, 9.3], "r²SCAN+rVV10": [0.11, 0.61, 6.4, 7.5, 8.3], "optB88-vdW": [-0.03, 0.42, 8.5, 9.2, 9.7], "RPBE": [-0.07, 0.43, 8.4, 9.1, 9.7], "bonds_at_the_saddle": "Cu–N 2.70 Å", "log10_prefactor": 12.9}, {"step": "AlH3* → AlH2* + H*", "times": "2/3", "rev-vdW-DF2": [-0.09, 0.2, 11.0, 11.4, 11.6], "r²SCAN+rVV10": [-0.24, 0.14, 11.8, 12.0, 12.1], "optB88-vdW": [-0.04, 0.25, 10.6, 11.0, 11.3], "RPBE": [-0.12, 0.23, 10.8, 11.2, 11.4], "bonds_at_the_saddle": "Al–H 2.49 Å", "log10_prefactor": 13.2}, {"step": "AlH2* → AlH* + H*", "times": "2/3", "rev-vdW-DF2": [-0.13, 0.32, 10.1, 10.7, 11.1], "r²SCAN+rVV10": [-0.33, 0.19, 11.5, 11.8, 12.0], "optB88-vdW": [-0.04, 0.4, 9.3, 10.0, 10.4], "RPBE": [-0.23, 0.25, 10.9, 11.3, 11.6], "bonds_at_the_saddle": "Al–H 2.24 Å", "log10_prefactor": 13.5}, {"step": "AlH* → Al* + H*", "times": "2/3", "rev-vdW-DF2": [-0.29, 0.28, 10.0, 10.5, 10.8], "r²SCAN+rVV10": [-0.44, 0.32, 9.6, 10.1, 10.5], "optB88-vdW": [-0.25, 0.29, 9.9, 10.4, 10.7], "RPBE": [-0.23, 0.38, 8.9, 9.6, 10.0], "bonds_at_the_saddle": "Al–H 2.01 Å", "log10_prefactor": 12.9}, {"step": "Cu* → Cu(s)", "reaction_energy_eV": {"rev-vdW-DF2": 0.0, "r²SCAN+rVV10": 0.02, "optB88-vdW": -0.02, "RPBE": 0.13}}, {"step": "Al* + iPr-amd* → Al(iPr-amd)*", "rev-vdW-DF2": [-0.13, 0.44, 7.5, 8.3, 8.9], "r²SCAN+rVV10": [-0.01, 0.7, 4.7, 6.1, 7.0], "optB88-vdW": [-0.17, 0.36, 8.3, 9.0, 9.5], "RPBE": [-0.71, 0.12, 10.9, 11.2, 11.3], "bonds_at_the_saddle": "Al–N 2.78 Å", "log10_prefactor": 12.2}, {"step": "Al(iPr-amd)* + H* → AlH(iPr-amd)*", "rev-vdW-DF2": [0.02, 0.4, 9.0, 9.7, 10.2], "r²SCAN+rVV10": [0.13, 0.33, 9.6, 10.3, 10.7], "optB88-vdW": [-0.05, 0.32, 9.8, 10.4, 10.8], "RPBE": [-0.01, 0.37, 9.2, 9.9, 10.4], "bonds_at_the_saddle": "Al–H 2.57 Å", "log10_prefactor": 13.2}, {"step": "AlH(iPr-amd)* + H* → AlH2(iPr-amd)*", "rev-vdW-DF2": [0.33, 0.56, 6.7, 7.7, 8.4], "r²SCAN+rVV10": [0.24, 0.5, 7.3, 8.2, 8.9], "optB88-vdW": [0.33, 0.52, 7.2, 8.1, 8.8], "RPBE": [0.93, 1.16, 0.3, 2.4, 3.9], "bonds_at_the_saddle": "Al–H 3.46 Å", "log10_prefactor": 12.7}, {"step": "AlH2(iPr-amd)* → AlH2(iPr-amd)(g)", "rev-vdW-DF2": [1.36, 1.36, 5.0, 7.4, 9.1], "r²SCAN+rVV10": [1.8, 1.8, 0.3, 3.6, 5.9], "optB88-vdW": [1.39, 1.39, 4.8, 7.2, 9.0], "RPBE": [-0.25, 0.0, 13.0, 13.1, 13.1], "log10_prefactor": 19.4}, {"step": "2/3 Cu(s) + Al* → 1/3 Cu2Al3(s)", "times": "3/2", "reaction_energy_eV": {"rev-vdW-DF2": -0.3, "r²SCAN+rVV10": -0.27, "optB88-vdW": -0.33, "RPBE": -0.3}}, {"step": "Cu2Al3(s) → 2 CuAl(s) + Al*", "times": "1/2", "reaction_energy_eV": {"rev-vdW-DF2": -0.03, "r²SCAN+rVV10": -0.05, "optB88-vdW": 0.03, "RPBE": -0.03}}]}, {"dose": "AlH3(N(CH3)3)", "sum": "CuAl(s) + 3 AlH3(N(CH3)3)(g) → CuAl2(s) + 2/3 AlH3* + 4/3 Al* + 3 N(CH3)3(g) + 7/2 H2(g)", "steps": [{"step": "AlH3(N(CH3)3)(g) → AlH3(N(CH3)3)*", "times": "3", "rev-vdW-DF2": [-1.18, 0.0, 4.9, 4.9, 4.9], "r²SCAN+rVV10": [-1.4, 0.0, 4.9, 4.9, 4.9], "optB88-vdW": [-1.16, 0.0, 4.9, 4.9, 4.9], "RPBE": [-0.29, 0.0, 3.1, 2.7, 2.5]}, {"step": "AlH3(N(CH3)3)* → AlH3* + N(CH3)3*", "times": "3", "rev-vdW-DF2": [-0.05, 0.65, 7.0, 8.2, 9.0], "r²SCAN+rVV10": [-0.08, 0.8, 5.4, 6.9, 7.9], "optB88-vdW": [-0.05, 0.62, 7.3, 8.4, 9.2], "RPBE": [-0.02, 0.51, 8.5, 9.4, 10.0], "bonds_at_the_saddle": "Al–N 3.19 Å", "log10_prefactor": 13.9}, {"step": "N(CH3)3* → N(CH3)3(g)", "times": "3", "rev-vdW-DF2": [1.04, 1.04, 6.4, 8.1, 9.3], "r²SCAN+rVV10": [1.25, 1.25, 4.3, 6.3, 7.8], "optB88-vdW": [1.1, 1.1, 5.8, 7.6, 8.9], "RPBE": [0.23, 0.23, 13.0, 13.1, 13.1], "log10_prefactor": 17.3}, {"step": "AlH3* → AlH2* + H*", "times": "7/3", "values": "as above"}, {"step": "AlH2* → AlH* + H*", "times": "7/3", "values": "as above"}, {"step": "AlH* → Al* + H*", "times": "7/3", "values": "as above"}, {"step": "CuAl(s) + Al* → CuAl2(s)", "reaction_energy_eV": {"rev-vdW-DF2": -0.08, "r²SCAN+rVV10": 0.05, "optB88-vdW": -0.08, "RPBE": -0.08}}, {"step": "2 H* → H2*", "times": "7/2", "rev-vdW-DF2": [0.45, 1.13, 1.8, 3.9, 5.4], "r²SCAN+rVV10": [0.78, 1.2, 1.1, 3.3, 4.8], "optB88-vdW": [0.41, 1.2, 1.1, 3.3, 4.9], "RPBE": [0.34, 1.17, 1.5, 3.6, 5.1], "bonds_at_the_saddle": "H–H 1.23 Å", "log10_prefactor": 13.9}, {"step": "H2* → H2(g)", "times": "7/2", "rev-vdW-DF2": [0.04, 0.04, 11.5, 11.4, 11.4], "r²SCAN+rVV10": [0.04, 0.04, 11.6, 11.5, 11.4], "optB88-vdW": [0.06, 0.06, 11.4, 11.3, 11.3], "RPBE": [-0.01, 0.0, 12.1, 11.9, 11.7], "log10_prefactor": 11.8}]}]}, "competing_reactions": {"fastest_steps_of_each_reactant_and_ligand": {"Cu(iPr-amd)*": [{"step": "Cu(iPr-amd)* → Cu* + iPr-amd*", "values": "as above"}, {"step": "Cu(iPr-amd)* → Cu(CH3CH(CH3)NC(CH3)NC(CH3)CH3)* + H*", "rev-vdW-DF2": [0.5, 1.51, 0.2, 2.7, 4.4], "r²SCAN+rVV10": [0.61, 1.49, 0.4, 2.8, 4.5], "optB88-vdW": [0.46, 1.53, 0.0, 2.5, 4.2], "RPBE": [0.53, 1.47, 0.6, 3.0, 4.7], "bonds_at_the_saddle": "C–H 1.96 Å", "log10_prefactor": 15.9}, {"step": "Cu(iPr-amd)* + H* → Cu* + HiPr-amd*", "rev-vdW-DF2": [0.39, 1.39, -0.9, 1.6, 3.4], "r²SCAN+rVV10": [0.53, 1.62, -3.4, -0.4, 1.7], "optB88-vdW": [0.41, 1.45, -1.5, 1.1, 3.0], "RPBE": [-0.12, 1.25, 0.6, 2.9, 4.5], "bonds_at_the_saddle": "Cu–N 2.15 Å, N–H 1.46 Å", "log10_prefactor": 13.9}, {"step": "Cu(iPr-amd)* → Cu(iPr-amd)(g)", "rev-vdW-DF2": [4.47, 4.47, -26.4, -18.3, -12.6], "r²SCAN+rVV10": [5.14, 5.14, -33.5, -24.2, -17.7], "optB88-vdW": [4.53, 4.53, -27.0, -18.8, -13.1], "RPBE": [2.66, 2.66, -7.1, -2.4, 0.9], "log10_prefactor": 21.0}], "AlH3(N(CH3)3)*": [{"step": "AlH3(N(CH3)3)* → AlH2(N(CH3)3)* + H*", "rev-vdW-DF2": [-0.29, 0.22, 11.0, 11.4, 11.6], "r²SCAN+rVV10": [-0.42, 0.15, 11.8, 12.0, 12.1], "optB88-vdW": [-0.21, 0.27, 10.5, 10.9, 11.2], "RPBE": [-0.44, 0.21, 11.1, 11.4, 11.7], "bonds_at_the_saddle": "Al–H 2.06 Å", "log10_prefactor": 13.3}, {"step": "AlH3(N(CH3)3)* → AlH3* + N(CH3)3*", "values": "as above"}, {"step": "AlH3(N(CH3)3)* → AlH3(N(CH3)3)(g)", "rev-vdW-DF2": [1.18, 1.18, 5.3, 7.4, 8.8], "r²SCAN+rVV10": [1.4, 1.4, 3.0, 5.5, 7.2], "optB88-vdW": [1.16, 1.16, 5.6, 7.6, 9.0], "RPBE": [0.29, 0.29, 13.0, 13.1, 13.1], "log10_prefactor": 17.8}], "iPr-amd*": [{"step": "iPr-amd* → CH3CH(CH3)NCCH3* + CH3CH(CH3)N*", "rev-vdW-DF2": [-0.44, 1.16, 0.2, 2.2, 3.6], "r²SCAN+rVV10": [-0.49, 1.37, -2.0, 0.4, 2.1], "optB88-vdW": [-0.53, 1.12, 0.7, 2.6, 4.0], "RPBE": [-0.49, 1.25, -0.8, 1.4, 2.9], "bonds_at_the_saddle": "C–N 1.93 Å", "log10_prefactor": 12.4}, {"step": "iPr-amd* → CH3CH(CH3)NC(CH3)NC(CH3)CH3* + H*", "rev-vdW-DF2": [0.27, 1.4, -0.4, 1.8, 3.5], "r²SCAN+rVV10": [0.09, 1.29, 0.7, 2.8, 4.3], "optB88-vdW": [0.29, 1.43, -0.7, 1.7, 3.3], "RPBE": [0.47, 1.51, -1.6, 0.9, 2.7], "bonds_at_the_saddle": "C–H 2.22 Å", "log10_prefactor": 14.2}, {"step": "iPr-amd* → CH3CH(CH3)NC(CH3)N* + CH3CHCH3*", "rev-vdW-DF2": [-0.43, 1.65, -2.8, 0.2, 2.2], "r²SCAN+rVV10": [-0.65, 1.75, -3.8, -0.7, 1.5], "optB88-vdW": [-0.5, 1.52, -1.4, 1.3, 3.2], "RPBE": [-0.63, 1.5, -1.1, 1.5, 3.4], "bonds_at_the_saddle": "N–C 2.51 Å", "log10_prefactor": 14.7}], "N(CH3)3*": [{"step": "N(CH3)3* → N(CH3)3(g)", "values": "as above"}, {"step": "N(CH3)3* → CH3N(CH2)CH3* + H*", "rev-vdW-DF2": [0.36, 1.56, -2.4, 0.2, 2.1], "r²SCAN+rVV10": [0.23, 1.48, -1.5, 0.9, 2.7], "optB88-vdW": [0.37, 1.65, -3.4, -0.6, 1.4], "RPBE": [0.53, 1.73, -4.2, -1.2, 0.8], "bonds_at_the_saddle": "C–H 1.67 Å", "log10_prefactor": 13.9}]}, "the_precursor_alone": {"about": "One dose and purge of the precursor on the clean face at 400 °C, in rev-vdW-DF2's simulation.", "gases_given_off_less_taken_up_per_nm2": {"CH3CH(CH3)NC(CH3)NC(CH3)CH3(g)": 20, "[Cu(iPr-amd)]2(g)": -18, "H2(g)": 16, "HiPr-amd(g)": 10, "CH3CH(CH3)NCHCH3(g)": 6.7, "CH3CCH(g)": 4.5, "HCN(g)": 1.3}, "left_on_each_nm2": {"Cu*": 6.5, "N*": 6.1, "CHCC*": 1.6, "C*": 0.95}, "one_of_its_routes": "2/5 CuAl2(s) + [Cu(iPr-amd)]2(g) → 4/5 Cu3Al(s) + HiPr-amd(g) + CH3CH(CH3)NC(CH3)NC(CH3)CH3(g)", "steps": [{"step": "[Cu(iPr-amd)]2(g) → 2 Cu(iPr-amd)*", "values": "as above"}, {"step": "Cu(iPr-amd)* → Cu* + iPr-amd*", "times": "2", "values": "as above"}, {"step": "iPr-amd* → CH3CH(CH3)NC(CH3)NC(CH3)CH3* + H*", "values": "as above"}, {"step": "iPr-amd* + H* → HiPr-amd*", "rev-vdW-DF2": [0.39, 1.16, 0.6, 2.7, 4.2], "r²SCAN+rVV10": [0.42, 1.39, -1.9, 0.7, 2.5], "optB88-vdW": [0.44, 1.18, 0.3, 2.5, 4.0], "RPBE": [-0.06, 0.99, 2.4, 4.2, 5.5], "bonds_at_the_saddle": "N–H 1.42 Å", "log10_prefactor": 12.9}, {"step": "HiPr-amd* → HiPr-amd(g)", "rev-vdW-DF2": [1.44, 1.44, 4.6, 7.0, 8.7], "r²SCAN+rVV10": [1.71, 1.71, 1.6, 4.6, 6.6], "optB88-vdW": [1.53, 1.53, 3.5, 6.2, 8.0], "RPBE": [0.2, 0.2, 13.0, 13.1, 13.1], "log10_prefactor": 19.7}, {"step": "CH3CH(CH3)NC(CH3)NC(CH3)CH3* → CH3CH(CH3)NC(CH3)NC(CH3)CH3(g)", "rev-vdW-DF2": [2.26, 2.26, -3.1, 1.0, 3.8], "r²SCAN+rVV10": [2.57, 2.57, -6.4, -1.7, 1.5], "optB88-vdW": [2.37, 2.37, -4.2, 0.1, 3.0], "RPBE": [0.4, 0.4, 13.0, 13.1, 13.1], "log10_prefactor": 20.9}, {"step": "Cu* → Cu(s)", "times": "2", "values": "as above"}, {"step": "3/5 CuAl2(s) → 1/5 Cu3Al(s) + Al*", "times": "2/3", "reaction_energy_eV": {"rev-vdW-DF2": 0.17, "r²SCAN+rVV10": 0.07, "optB88-vdW": 0.18, "RPBE": 0.17}}, {"step": "3 Cu(s) + Al* → Cu3Al(s)", "times": "2/3", "reaction_energy_eV": {"rev-vdW-DF2": -0.78, "r²SCAN+rVV10": -0.77, "optB88-vdW": -0.75, "RPBE": -0.78}}]}, "by_thermodynamics": {"about": "Each reactant's most favourable overall reaction by itself or with the film, whatever its rate, among the calculated solids and this network's gases, by rev-vdW-DF2's free energy at 300 °C.", "[Cu(iPr-amd)]2": {"reaction": "82/3 CuAl2(s) + [Cu(iPr-amd)]2(g) → 16/3 Al4C3(s) + 88/3 CuAl(s) + 4 AlN(s) + 17 H2(g)", "electronic energy, and free energy at 200, 300 and 400 °C with each gas at 1 bar, in eV": {"rev-vdW-DF2": [-14.04, -25.14, -26.61, -28.1], "r²SCAN+rVV10": [-17.19, -28.29, -29.75, -31.24], "optB88-vdW": [-18.0, -29.1, -30.56, -32.05], "RPBE": [-6.79, -17.88, -19.35, -20.84]}, "agreement": "The functionals agree on the sign at 300 °C, where they differ by up to 11.21 eV, or 42% of its mean size."}, "AlH3(N(CH3)3)": {"reaction": "4 CuAl2(s) + AlH3(N(CH3)3)(g) → Al4C3(s) + 4 CuAl(s) + AlN(s) + 6 H2(g)", "electronic energy, and free energy at 200, 300 and 400 °C with each gas at 1 bar, in eV": {"rev-vdW-DF2": [-2.93, -6.32, -6.81, -7.31], "r²SCAN+rVV10": [-3.4, -6.79, -7.28, -7.78], "optB88-vdW": [-3.58, -6.97, -7.46, -7.96], "RPBE": [-1.53, -4.92, -5.4, -5.91]}, "agreement": "The functionals agree on the sign at 300 °C, where they differ by up to 2.06 eV, or 31% of its mean size."}}, "decomposition_in_the_gas": {"method": "Single points in Gaussian bases in our DFT code, on PBE0-D3(BJ) structures, for the single steps that a search with the learned potential OrbMol-v2 found likeliest. Saddles have transition-state theory's rates, and bonds that break without one a ceiling, from rejoining at every collision. The rates are for 10 Pa of the vapour in 100 Pa of N2, and are forward ones alone, so less is lost where the products rejoin. Surfaces, chains and routes of several steps aren't counted, and can be far faster. Against 5 measured rates of silanes' and aluminium alkyls' eliminations at high pressure, the rates were off by a mean factor of 18.1 in ωB97M-V, 19.8 in PBE0-D3(BJ) and 86.0 in r²SCAN-D4. As free-energy barriers, in ωB97M-V, 8 differences between them of over 0.2 eV (0.68 on average) were 29% off, and 100% had the right sign. So ωB97M-V missed our pass mark (tenfold, with differences under 50% off and 85% right in sign). No transition metal's rate was checked, nor the slowing at low pressure. These rates aren't in the simulation.", "[Cu(iPr-amd)]2": {"fastest_at_400_°C": "Cu(iPr-amd) → CuH + CH3CH(CH3)NC(CH3)NC(CH3)CH3", "doubts": ["These are the rates of the route through single Cu(iPr-amd) alone, and neither the vapour's rate nor a ceiling on it: at 300 °C it's mostly oligomers, which may decompose far faster by themselves."], "log10 of the calculated channels' forward rate per second at 200, 300 and 400 °C": {"ωB97M-V": [-9.6, -4.2, -0.9], "PBE0-D3(BJ)": [-11.1, -5.0, -1.5], "r²SCAN-D4": [-12.3, -6.6, -3.1], "ωB97M(2)": [-13.4, -6.9, -2.8]}, "notes_on_the_results": {"doubts": ["The splitting of Cu2(iPr-amd)2 isn't counted as decomposition. In ωB97M-V, under 0.1% of the formula units in 10 Pa are single Cu(iPr-amd) at 100 °C, and under 0.1% at 400 °C. The total lacks their reactions with each other, and the oligomers' own channels."]}}, "AlH3(N(CH3)3)": {"fastest_at_400_°C": "AlH3(N(CH3)3) → AlH3 + N(CH3)3", "log10 of a ceiling on the calculated channels' forward rate per second at 200, 300 and 400 °C": {"ωB97M-V": [2.3, 4.2, 5.3], "PBE0-D3(BJ)": [2.3, 4.2, 5.3], "r²SCAN-D4": [2.0, 4.1, 5.2], "ωB97M(2)": [2.2, 4.2, 5.3], "CCSD(T)": [2.1, 4.1, 5.3]}}}}, "simulated_growth": {"about": "Simulated every 25 °C. Growth is the metal's atoms a nm² in the last cycle, and counts from 0.15. It's unlimited, as in chemical vapour deposition, if it's over 30 or if a dose of the precursor by itself still deposits over a quarter as much after 200 to 1,900 s of it, on the shared steps, which lack any traps or routes that this cycle's add. That deposit may then still be changing, by tenfold or more. What one reactant deposits otherwise is named at about that share, and etching is a net loss of the metal. Such rates assume an endless supply of gas. Self-limited growth needn't be saturated, since the cycle may clear the residues that stop a reactant by itself. A window is where growth is self-limited, the metal's share of the deposit is within 9 at.% of the film's, the precursor doesn't go on depositing with its residues, and no foreign solid is named. One is named only if it's favoured at the end of every dose (in unlimited growth, of the precursor's), among the elements and the incomplete set of compounds, nearly all binary, that were calculated. The face also has to hold over one atom a nm² of each of its foreign elements, even if only in whole ligands, so a solid may be favoured within a window too. Of several, the one that gains most for each of its atoms is named, though another may be more stable. Where the cycles swing, and no solid passes that test in all of them, one that passes it in over half of them is named. All four functionals put every checked deposition from a halide, a carbonyl or RuO4 too far uphill, by about half of its enthalpy's mean size, so a lack of growth, or etching, may be false even where they agree.", "doubt": "Any metal from the precursor by itself grows at this compound face's rates, though it would soon cover the face, so such growth may be false. As the precursor lands, a ligand already lets go of much of its hold on the metal, so its binding includes that, and its first barriers aren't those of the whole molecule. Whether a search finds such a form is partly chance, and can make similar precursors' binding differ by over 2 eV. The precursor's carbon has no sink in the model's main runs, so any that stays shuts the face, and limits the growth by assumption. A lack of deposition by the precursor alone, or a window's upper end, is therefore no sign that it's stable. In the other limit, if its carbon can also become graphite with no barrier, which may be too easy, the precursor alone first goes on depositing at 400 °C in rev-vdW-DF2. Only bare C atoms and chains become graphite, so any other fragments can jam the face, and delay that by over 100 K. In rev-vdW-DF2 at 50 to 300 and 400 °C a dose converts or removes nearly all of the main solid in the one layer within reach, so with a deeper reach it might go on. Near or below the simulated amounts of Cu*, iPr-amd*, C* and N*, DFT's layers rebuild the face or react, so their saturation is unsure, and a real face may go on reacting.", "rev-vdW-DF2": {"outcomes": {"50 to 125 °C": "the cycles deposit an excess of the co-reactant's metal, off the film's composition, with solid AlN favoured; a dose converts or removes nearly all of the main solid within reach, so the amounts may depend on that assumed depth; the co-reactant by itself, from the clean face, goes on depositing its own metal", "150 to 200 °C": "the cycles deposit an excess of the co-reactant's metal, off the film's composition; a dose converts or removes nearly all of the main solid within reach, so the amounts may depend on that assumed depth; the co-reactant by itself, from the clean face, goes on depositing its own metal", "225 to 300 °C": "unlimited growth, off the film's composition, with solid C favoured; a dose converts or removes nearly all of the main solid within reach, so the amounts may depend on that assumed depth; the co-reactant by itself, from the clean face, goes on depositing its own metal", "325 to 375 °C": "unlimited growth, off the film's composition, with solid AlN favoured; the co-reactant by itself, from the clean face, goes on depositing its own metal", "400 to 475 °C": "unlimited growth, off the film's composition, with solid C favoured; a dose converts or removes nearly all of the main solid within reach, so the amounts may depend on that assumed depth; the co-reactant by itself, from the clean face, goes on depositing its own metal", "500 to 625 °C": "unlimited growth, off the film's composition, with solid AlN favoured; a dose converts or removes nearly all of the main solid within reach, so the amounts may depend on that assumed depth; the co-reactant by itself, from the clean face, goes on depositing its own metal", "650 °C": "unlimited growth, off the film's composition, with solid C favoured; a dose converts or removes nearly all of the main solid within reach, so the amounts may depend on that assumed depth; the co-reactant by itself, from the clean face, goes on depositing its own metal"}, "°C": [100, 150, 200, 250, 300, 350, 400], "Cu in a cycle": [5.7, 7.2, 26, 180, 1700, 120, 1100], "Al in a cycle": [9600, 130000, 900000, 3600000, 8500000, 0.93], "Cu from the precursor alone, with no sink for its carbon": [0.013, 0.0077, 0.006, 0.03, 0.029, 0.73, 6.1], "Cu from the precursor alone, if its residues can form solids, and its carbon graphite, with no barrier": [0.013, 0.0077, 0.0075, 0.043, 0.029, 0.0089, 0.15], "atoms from AlH3(N(CH3)3) alone, in one dose after a long exposure of the clean face": [9600, 130000, 910000, 3600000, 8500000, 11000000, 11000000], "C left in broken ligands by its first dose": [0.39, 4.0, 13, 12, 5.1, 4.9, 5.9]}, "r²SCAN+rVV10": {"outcomes": {"50 °C": "the cycles deposit an excess of the co-reactant's metal, off the film's composition, with solid AlN favoured; the co-reactant by itself, from the clean face, goes on depositing its own metal", "75 to 150 °C": "the cycles deposit an excess of the co-reactant's metal, off the film's composition, with solid AlN favoured; a dose converts or removes nearly all of the main solid within reach, so the amounts may depend on that assumed depth; the co-reactant by itself, from the clean face, goes on depositing its own metal", "175 °C": "the cycles deposit an excess of the co-reactant's metal, off the film's composition, with solid AlN favoured; the co-reactant by itself, from the clean face, goes on depositing its own metal", "200 °C": "the cycles deposit an excess of the co-reactant's metal, off the film's composition, with solid AlN favoured; a dose converts or removes nearly all of the main solid within reach, so the amounts may depend on that assumed depth; the co-reactant by itself, from the clean face, goes on depositing its own metal", "225 °C": "unlimited growth, off the film's composition, with solid C favoured; the co-reactant by itself, from the clean face, goes on depositing its own metal", "250 to 375 °C": "unlimited growth, off the film's composition, with solid C favoured; a dose converts or removes nearly all of the main solid within reach, so the amounts may depend on that assumed depth; the co-reactant by itself, from the clean face, goes on depositing its own metal", "400 to 425 °C": "unlimited growth, off the film's composition, with solid AlN favoured; the co-reactant by itself, from the clean face, goes on depositing its own metal", "450 °C": "unlimited growth, off the film's composition, with solid C favoured; a dose converts or removes nearly all of the main solid within reach, so the amounts may depend on that assumed depth; the co-reactant by itself, from the clean face, goes on depositing its own metal", "475 to 550 °C": "unlimited growth, off the film's composition, with solid AlN favoured; a dose converts or removes nearly all of the main solid within reach, so the amounts may depend on that assumed depth; the co-reactant by itself, from the clean face, goes on depositing its own metal", "575 to 600 °C": "unlimited growth, off the film's composition, with solid C favoured; a dose converts or removes nearly all of the main solid within reach, so the amounts may depend on that assumed depth; the co-reactant by itself, from the clean face, goes on depositing its own metal", "625 to 650 °C": "unlimited growth, off the film's composition, with solid C favoured; the co-reactant by itself, from the clean face, goes on depositing its own metal"}, "°C": [100, 150, 200, 250, 300, 350, 400], "Cu in a cycle": [9.8, 10, 15, 270, 2700, 22000, 5700], "Al in a cycle": [5300, 61000, 280, 7000000, 12000000, 11000000, 17], "Cu from the precursor alone, with no sink for its carbon": [0.015, 0.024, 0.059, 0, 0.0075, 37, 250], "Cu from the precursor alone, if its residues can form solids, and its carbon graphite, with no barrier": [0.015, 0.024, 0.059, 0, 0.97, 0.19, 2.5], "atoms from AlH3(N(CH3)3) alone, in one dose after a long exposure of the clean face": [5300, 110000, 1200000, 8000000, 12000000, 11000000, 11000000], "still_changing_in_the_last_cycle": "125 to 225 °C", "C left in broken ligands by its first dose": [0, 6.9, 14, 9.1, 5.1, 4.4, 0.82]}, "optB88-vdW": {"outcomes": {"50 °C": "growth, off the film's composition, with solid AlN favoured; a dose converts or removes nearly all of the main solid within reach, so the amounts may depend on that assumed depth; the co-reactant by itself, from the clean face, goes on depositing its own metal", "75 to 200 °C": "the cycles deposit an excess of the co-reactant's metal, off the film's composition, with solid AlN favoured; a dose converts or removes nearly all of the main solid within reach, so the amounts may depend on that assumed depth; the co-reactant by itself, from the clean face, goes on depositing its own metal", "225 °C": "unlimited growth, off the film's composition, with solid AlN favoured; a dose converts or removes nearly all of the main solid within reach, so the amounts may depend on that assumed depth; the co-reactant by itself, from the clean face, goes on depositing its own metal", "250 to 275 °C": "unlimited growth, off the film's composition, with solid C favoured; a dose converts or removes nearly all of the main solid within reach, so the amounts may depend on that assumed depth; the co-reactant by itself, from the clean face, goes on depositing its own metal", "300 to 350 °C": "growth, off the film's composition, with solid AlN favoured; the co-reactant by itself, from the clean face, goes on depositing its own metal", "375 to 400 °C": "unlimited growth, off the film's composition, with solid AlN favoured; the co-reactant by itself, from the clean face, goes on depositing its own metal", "425 °C": "unlimited growth, off the film's composition, with solid AlN favoured; a dose converts or removes nearly all of the main solid within reach, so the amounts may depend on that assumed depth; the co-reactant by itself, from the clean face, goes on depositing its own metal", "450 to 475 °C": "unlimited growth, off the film's composition, with solid AlN favoured; the co-reactant by itself, from the clean face, goes on depositing its own metal", "500 to 525 °C": "unlimited growth, off the film's composition, with solid C favoured; a dose converts or removes nearly all of the main solid within reach, so the amounts may depend on that assumed depth; the co-reactant by itself, from the clean face, goes on depositing its own metal", "550 to 575 °C": "unlimited growth, off the film's composition, with solid AlN favoured; a dose converts or removes nearly all of the main solid within reach, so the amounts may depend on that assumed depth; the co-reactant by itself, from the clean face, goes on depositing its own metal", "600 °C": "unlimited growth, with solid AlN favoured; a dose converts or removes nearly all of the main solid within reach, so the amounts may depend on that assumed depth; the co-reactant by itself, from the clean face, goes on depositing its own metal", "625 to 650 °C": "unlimited growth, off the film's composition, with solid AlN favoured; a dose converts or removes nearly all of the main solid within reach, so the amounts may depend on that assumed depth; the co-reactant by itself, from the clean face, goes on depositing its own metal"}, "°C": [100, 150, 200, 250, 300, 350, 400], "Cu in a cycle": [11, 5.5, 20, 74, 1.2, 9.2, 51], "Al in a cycle": [310, 6400, 62000, 330000, 0, 0, 26], "Cu from the precursor alone, with no sink for its carbon": [0.0083, 0, 0.023, 0.02, 0.03, 0.23, 1.9], "Cu from the precursor alone, if its residues can form solids, and its carbon graphite, with no barrier": [0.0083, 0, 0.024, 0.021, 0.027, 0, 0.022], "atoms from AlH3(N(CH3)3) alone, in one dose after a long exposure of the clean face": [310, 6500, 67000, 340000, 1200000, 2900000, 5800000], "still_changing_in_the_last_cycle": "500 °C", "C left in broken ligands by its first dose": [0.2, 7.2, 7.8, 3.7, 0.48, 0.92, 1.2]}, "RPBE": {"outcomes": {"50 °C": "growth, off the film's composition; a dose converts or removes nearly all of the main solid within reach, so the amounts may depend on that assumed depth; the co-reactant by itself, from the clean face, goes on depositing its own metal", "75 °C": "growth, off the film's composition; the co-reactant by itself, from the clean face, goes on depositing its own metal", "100 °C": "growth; the co-reactant by itself, from the clean face, goes on depositing its own metal", "125 to 225 °C": "the cycles deposit an excess of the co-reactant's metal, off the film's composition, with solid AlN favoured; the co-reactant by itself, from the clean face, goes on depositing its own metal", "250 to 275 °C": "the cycles deposit an excess of the co-reactant's metal, off the film's composition, with solid AlN favoured; a dose converts or removes nearly all of the main solid within reach, so the amounts may depend on that assumed depth; the co-reactant by itself, from the clean face, goes on depositing its own metal", "300 °C": "the cycles deposit an excess of the co-reactant's metal, off the film's composition; a dose converts or removes nearly all of the main solid within reach, so the amounts may depend on that assumed depth; the co-reactant by itself, from the clean face, goes on depositing its own metal", "325 °C": "no growth of CuAl2, with solid AlN favoured; the co-reactant by itself, from the clean face, goes on depositing its own metal", "350 to 425 °C": "growth, off the film's composition, with solid AlN favoured; the co-reactant by itself, from the clean face, goes on depositing its own metal", "450 to 600 °C": "unlimited growth, off the film's composition, with solid AlN favoured; the co-reactant by itself, from the clean face, goes on depositing its own metal", "625 to 650 °C": "unlimited growth, off the film's composition, with solid C favoured; the co-reactant by itself, from the clean face, goes on depositing its own metal"}, "°C": [100, 150, 200, 250, 300, 350, 400], "Cu in a cycle": [4.8, 2.5, 2.2, 5.3, 9.1, 1.6, 7.9], "Al in a cycle": [15, 670, 1800, 1600, 1100, 0, 0.11], "Cu from the precursor alone, with no sink for its carbon": [0, 0.016, 0.024, 0.17, 0.029, 0.038, 0.12], "Cu from the precursor alone, if its residues can form solids, and its carbon graphite, with no barrier": [0, 0.016, 0.024, 0.17, 0.027, 0.029, 0.026], "atoms from AlH3(N(CH3)3) alone, in one dose after a long exposure of the clean face": [75, 740, 2000, 2000, 1800, 1700, 1600], "still_changing_in_the_last_cycle": "125 °C", "earlier_cycles_that_did_grow_where_the_last_doesn't,_if_ten_or_more": {"325 °C": 47}, "where_the_layer_swings_from_cycle_to_cycle_so_that_the_last_ones'_mean_is_given": "75 °C", "C left in broken ligands by its first dose": [0.032, 0.87, 5.2, 13, 8.6, 3.0, 0.096]}, "rev-vdW-DF2, if every adsorbate crowds every other": {"50 to 350 °C": "the cycles deposit an excess of the co-reactant's metal, off the film's composition; the co-reactant by itself, from the clean face, goes on depositing its own metal", "375 °C": "unlimited growth, off the film's composition, with solid C favoured; a dose converts or removes nearly all of the main solid within reach, so the amounts may depend on that assumed depth; the co-reactant by itself, from the clean face, goes on depositing its own metal", "400 to 500 °C": "unlimited growth, off the film's composition; a dose converts or removes nearly all of the main solid within reach, so the amounts may depend on that assumed depth; the co-reactant by itself, from the clean face, goes on depositing its own metal", "525 to 575 °C": "unlimited growth, off the film's composition, with solid AlN favoured; a dose converts or removes nearly all of the main solid within reach, so the amounts may depend on that assumed depth; the co-reactant by itself, from the clean face, goes on depositing its own metal", "600 °C": "unlimited growth, off the film's composition, with solid AlN favoured; the co-reactant by itself, from the clean face, goes on depositing its own metal", "625 to 650 °C": "unlimited growth, off the film's composition; the co-reactant by itself, from the clean face, goes on depositing its own metal"}}, "one_simulated_cycle": {"about": "Cycle 100 of rev-vdW-DF2's simulation at 50 °C, on each nm². Only the largest amounts are given.", "doses": [{"dose": "[Cu(iPr-amd)]2", "gases_given_off_less_taken_up": {"AlH2(iPr-amd)(g)": 8.8, "[Cu(iPr-amd)]2(g)": -6.2}, "left_after_its_purge": {"Al*": 7.4, "iPr-amd*": 2.0, "Al(iPr-amd)*": 1.9}, "change_in_solids": {"Al(s)": -13, "CuAl(s)": 12, "CuAl2(s)": 0.087, "Cu2Al3(s)": 0.05}}, {"dose": "AlH3(N(CH3)3)", "gases_given_off_less_taken_up": {"H2(g)": 500, "AlH3(N(CH3)3)(g)": -340, "N(CH3)3(g)": 340, "AlH2(iPr-amd)(g)": 3.7, "AlH3(g)": 0.89, "HiPr-amd(g)": 0.027}, "left_after_its_purge": {"Al*": 13, "H*": 5.2, "AlH3*": 3.6, "AlH2*": 0.63, "AlH(iPr-amd)*": 0.14, "AlH*": 0.098}, "change_in_solids": {"Al(s)": 320, "CuAl2(s)": 12, "CuAl(s)": -12, "Cu2Al3(s)": -0.027}}]}, "simulated_window_up_to_400_°C": {"rev-vdW-DF2": "none", "r²SCAN+rVV10": "none", "optB88-vdW": "none", "RPBE": "none", "agreement": "No functional has one.", "rev-vdW-DF2, if every adsorbate crowds every other": "none"}}